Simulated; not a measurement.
{"formula": "Cu2Al2SeS3", "space_group": "C2", "property": "band gap under pressure", "method": {"name": "r²SCAN, from cells of slightly less and more volume with the shape and atoms relaxed, at 0 K", "program": "dft", "known_error": "In our tests of r²SCAN on nine mostly stiff crystals without moments, the gap's dE/d ln V was on average 1.0 eV from the measured one and its dE/dP 7 meV per GPa, though a soft crystal's error per GPa can be many times that."}, "notes": ["The remaining notes are on the crystal's structure and ground state.", "r²SCAN puts Cu's and Ag's filled d levels too high, so such a compound's gap is typically 0.6 to 1.1 eV too narrow, and can close."], "caution": "Some of these results are doubtful; see the notes after them.", "values": {"gap_slope_with_pressure_meV_per_GPa": null, "gap_slope_with_log_volume_eV": null, "least_direct_gap_slope_with_log_volume_eV": null, "hydrostatic_bulk_modulus_GPa": 83.8}, "structure": {"cell": {"a": 11.871, "b": 5.365, "c": 5.37, "beta": 116.58}, "sites": [["Cu", "4c", 0.1321, 0, 0.8675], ["Al", "4c", 0.1274, 0.5206, 0.3838], ["Se", "2a", 0, 0.2625, 0], ["S", "2b", 0, 0.7577, 0.5], ["S", "4c", 0.2501, 0.2653, 0.7412]], "relaxed_in": "r²SCAN", "starting_structure": "a calculated one from the Open Quantum Materials Database"}, "ground_state": {"method": "r²SCAN", "program": "dft", "energy_above_hull_meV_per_atom": 5, "band_gap_eV": 2.02, "magnetic_order": "none"}, "notes_on_the_results": {"notes": ["With 2% less and more volume (steps of 0.02 in ln V), and the shape and atoms relaxed, the pressure changes by +1.75 and −1.60 GPa, which is a bulk modulus of 83.8 GPa. Each 1% of volume changes a by 0.31%, b by 0.35% and c by 0.36%, and the angles too.", "The r²SCAN gap changes by +61 meV when squeezed and by −90 meV when stretched. Those make no single slope. The squeezed side alone gives a dE/d ln V of −3.07 eV and the stretched side −4.50, and neither counts as a result.", "The least direct gap changes by +61 meV when squeezed and by −90 meV when stretched. Those make no single slope. The squeezed side alone gives a dE/d ln V of −3.07 eV and the stretched side −4.50, and neither counts as a result."]}, "run_times": {"this_property": ["r²SCAN relaxation in a fixed cell, 7 runs (8 atoms, 245 k-points): from 9 s (2 steps) to 36 s (4 steps) on 16 vCPUs, summing to 2.4 min.", "r²SCAN single point with band energies, 3 runs (8 atoms, 60 k-points, bands at 42 k-points): 6 to 7 s each on 4 vCPUs (AMD EPYC), summing to 20 s.", "Together these used 39 vCPU-minutes."]}}